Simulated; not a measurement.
{"formula": "Ir2Si", "space_group": "Pnma", "property": "surface energy and work function", "of": {"face": "(0 0 1)", "termination": "Ir, with Si at 0.21 Å beneath it as cut"}, "method": {"name": "r²SCAN on a slab", "program": "dft", "known_error": "In our r²SCAN tests, work functions were 0.2 eV too low on average and up to 0.7 (37 faces of 16 crystals), and five elements' mean surface energies within 21% of measurement; compounds' are untested."}, "notes": ["The surface stress is rough: in our test on one face of a metal, it went from 0.8 to 1.9 N/m with the mesh and the thickness.", "The cut breaks 28.5 Ir–Ir (2.84 to 2.96 Å) and 28.5 Ir–Si (2.50 Å) bonds per nm², for the two new faces together.", "The slab is bare and stoichiometric. A learned potential (PET-OMat) chose its cut and starting positions, from which r²SCAN relaxed it. A reconstruction may have been missed, and no other thickness was tried.", "The values leave out spin–orbit coupling.", "The remaining notes are on the crystal's structure and ground state.", "A real form can lie above another if it is made at high pressure or temperature. DFT can also misrank two forms, as r²SCAN puts rutile above anatase, and hcp Co above bcc."], "caution": "The crystal's structure or ground state is in some doubt; see the notes after the results.", "structure": {"cell": {"a": 5.281, "b": 3.985, "c": 7.669}, "sites": [["Ir", "4c", 0.0232, 0.25, 0.2], ["Ir", "4c", 0.1603, 0.25, 0.574], ["Si", "4c", 0.2064, 0.25, 0.8989]], "relaxed_in": "r²SCAN", "starting_structure": "a calculated one from the Materials Project", "slab": {"atoms": 24, "thickness_A": 15.3, "surface_cell": {"a": 3.99, "b": 5.28, "gamma": 90.0}}}, "values": {"surface_energy_J_per_m2": 2.16, "work_function_eV": 5.05, "tensile_surface_stress_averaged_over_directions_N_per_m": 3.5, "outer_atoms_move_out_from_slab_middle_A": {"Ir": -0.18}}, "ground_state": {"method": "r²SCAN", "program": "dft", "energy_above_hull_meV_per_atom": 75, "magnetic_order": "none"}, "notes_on_the_results": {"notes": ["The remaining notes are on the crystal's structure and ground state.", "Another structure of this formula, one from Alexandria in space group Fm-3m, lies 43 meV per atom below the crystal."]}, "run_times": {"this_property": ["The learned potential PET-OMat, first guess at the structure, which DFT may not use (12 atoms): 11 s on 4 vCPUs (Intel Xeon).", "The learned potential PET-OMat, screening and relaxations of candidate slabs, 4 runs (at most 112 atoms): from 36 s (1 face) to 3.5 min (14 faces) on 16 vCPUs, summing to 5.6 min.", "r²SCAN relaxation in a fixed cell, 5 runs (cell with vacuum): from 2.4 min (24 atoms, 70 k-points, 5 steps) to 5.6 min (36 atoms, 40 k-points, 7 steps) on 16 vCPUs, summing to 21 min.", "r²SCAN single point, 8 runs: from 12 s (12 atoms, 1,386 k-points) to 1.9 min (36 atoms, 84 k-points, cell with vacuum) on 16 vCPUs, summing to 6.4 min.", "Together these used 8.8 vCPU-hours.", "These runs were for 5 cuts of its faces together."]}}